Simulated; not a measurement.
{"formula": "Y3GeTe2", "space_group": "C2/c", "property": "orbital make-up of the electronic states", "method": {"name": "r²SCAN+rVV10, with Löwdin's projections of the states", "program": "our DFT code", "known_error": "In our tests on 61 crystals, our DFT code and VASP agreed within 0.05 eV on a centre and 1 point on a share nine times in ten, but another choice of orbitals often changes a share by 10 to 60% of itself, and typically moves a centre by 0.1 eV, or by 0.3 for an early metal's d and 0.7 for a metal's p."}, "notes": ["Our DFT code projects the states on free atoms' orbitals, made orthogonal by Löwdin's method, and our own script averages over energy, so counts and shares are approximate.", "A shell's centre is the mean energy of the middle 80% of its filled states, over all its element's atoms, and its marks are the means around their 10% and 90% points. Its count includes its share of the bonds, so a formally empty shell has one too.", "Energies are from the Fermi level, and states are counted down to −17 eV. A shell may have gaps between its marks, so its centre is a mean and needn't be a level. Weight in a distant band can pull a mark far out, and the centre too.", "Densities of states are of both spins, and are converged to about 5%, except beside narrow peaks and in dips. Those at the Fermi level are averaged over about 0.1 eV, so beside a steep edge they take in its tail.", "The rest of the states lies in shells that aren't named, such as most elements' outer s, or in no orbital, as between the atoms. Most metals' empty p shells aren't projected on, so their neighbours' counts and shares take in part of that weight.", "The d shell of Y is wide enough to take in part of the neighbours' states, so its weight in the filled states and at the Fermi level can be too high.", "These states are calculated without spin–orbit coupling, which would split Te 5p."], "values": {"filled_shells": {"Y 4d": {"electrons_per_atom": 2.1, "centre_eV": null, "lower_mark_eV": null, "upper_mark_eV": -0.7}, "Ge 4s": {"electrons_per_atom": 1.4, "centre_eV": -8.48, "lower_mark_eV": -8.7, "upper_mark_eV": -7.5}, "Ge 4p": {"electrons_per_atom": 3.3, "centre_eV": -2.01, "lower_mark_eV": -3.6, "upper_mark_eV": -1.4}, "Te 5s": {"electrons_per_atom": 1.6, "centre_eV": -12.6, "lower_mark_eV": -13.0, "upper_mark_eV": -12.2}, "Te 5p": {"electrons_per_atom": 4.5, "centre_eV": -4.27, "lower_mark_eV": -5.4, "upper_mark_eV": -3.0}}, "states_at_the_fermi_level_per_eV_per_atom": 0.31, "mean_states_per_eV_per_atom_in_ranges_from_the_fermi_level": {"−1.5 to 0 eV": 0.2, "−0.3 to 0 eV": 0.26, "0 to 0.3 eV": 0.37, "0 to 1.5 eV": 0.57}, "shares_at_the_fermi_level_percent": {"Y 4d": 83, "Te 5p": 6, "Ge 4p": 5, "the rest": 5}, "states_at_the_fermi_level_per_eV_per_atom_of_its_element": {"Y 4d": 0.52, "Ge 4s": 0.003, "Ge 4p": 0.095, "Te 5s": 0.003, "Te 5p": 0.056}}, "structure": {"cell": {"a": 7.504, "b": 12.808, "c": 7.382, "beta": 109.65}, "sites": [["Y", "4c", 0.25, 0.25, 0], ["Y", "8f", 0.2172, 0.0738, 0.4954], ["Ge", "4e", 0, 0.9106, 0.25], ["Te", "4e", 0, 0.2586, 0.25], ["Te", "4e", 0, 0.581, 0.25]], "relaxed_in": "r²SCAN+rVV10", "starting_structure": "a calculated one from the Alexandria database"}, "ground_state": {"method": "r²SCAN+rVV10", "program": "our DFT code", "energy_above_hull_meV_per_atom": 15, "magnetic_order": "none"}, "notes_on_the_results": {"notes": ["Part of Y 4d lies far down, among the s bands, which pull its lower mark down to −8.5 eV, and can pull its centre too, which comes out at −3.18 eV, so neither is given as a value.", "Within 1.5 eV of the Fermi level the density of states, per eV and atom and averaged over about 0.1 eV, is highest (0.90) at the upper end of that range. Within 1.5 eV of the Fermi level it is lowest (0.063) at −1.05 eV.", "The remaining notes are on the crystal's structure and ground state.", "The crystal lies 15 meV per atom above another structure of this formula, one built by analogy with a form of Ce₃GeTe₂, in space group C2/m."]}, "run_times": {"this_property": ["Our DFT code, r²SCAN+rVV10 single point with density of states (12 atoms, 180 k-points, 1,210-point k-mesh for the density of states): 2.0 min on 16 vCPUs (Intel Xeon)."]}}